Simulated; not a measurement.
{"material": "amorphous Al₆₉Ba₃₁ oxide", "family": "amorphous high-κ oxides", "design": {"base": "Al", "second": "Ba", "second_percent": 31, "third": null, "third_percent": 0, "fourth": null, "fourth_percent": 0, "nitrogen": 0}, "nominal_atomic_percent": {"Al": 29.42, "Ba": 13.22, "O": 57.36}, "method": "One cell of this glass, which learned potentials quenched from the melt and DFT then relaxed. One cell's values scatter about the glass's. Springs kept the hot anions from pairing. So fast a quench leaves more disorder than a real glass has, and the composition may really crystallise or unmix. VASP then calculated the cells in r²SCAN+rVV10 at one k-point, without spin. A cell counts as relaxed if no force is over 0.15 eV/Å. A learned potential proposes how the ions follow a strain or a field, and directions in which it slides are pinned. That can leave one cell's modulus a fifth too high. The moduli are Voigt's averages, an upper bound. Neighbours are counted within 1.32 times the cation's usual distance to its three nearest anions, and their means are over the cations. The mean bond length averages each kind of bond's median. The formation energy is from the elements' crystals and molecules, whose runs had their own cutoff and k-meshes, with no correction. The electrons' responses are plain r²SCAN's. The spectrum is of independent electrons on a finer mesh, with the empty bands raised by HSE06's shift. Tauc's line is fitted where α is 30,000 to 200,000 per cm, and no gap is given where it ends well below the cells' lowest transitions. The index is at 633 nm, from ε∞ in a finite field, with that spectrum's dispersion.", "check_against_measurements": {"summary": "Against measurements on dense films and bulk glasses of oxides and oxynitrides, this method's mean error, and its root-mean-square error in a change, were: density 1% low and 5% (45 cases); Young's modulus 18% low and 21% (29 cases); index 1% high and 3% (34 cases); dielectric constant κ 3% low and 37% (76 cases); Tauc gap 13% low and 23% (31 cases, and 1 with no value). Over amorphous materials of all sorts, they were 1% high and 2% for 50 bond lengths, and 1% high and 13% for 53 coordination numbers. No formation energy or thermal conductivity was compared.", "properties": {"density": {"bar": "met", "least_change_taken_as_resolved": "12%"}, "Young's modulus": {"bar": "missed, with an error in a change of 21% (23% among films), against a bar of 11% and 64% for predicting no change", "least_change_taken_as_resolved": "26%"}, "refractive index": {"bar": "missed, with an error in a change of 4.1% among films, against a bar of 3.5% and 19% for predicting no change", "least_change_taken_as_resolved": "7%"}, "dielectric constant κ": {"bar": "missed, with an error in a change of 37% (45% among films), against a bar of 15% and 90% for predicting no change", "least_change_taken_as_resolved": "57%"}, "Tauc gap": {"bar": "missed, with an error in a change of 23%, against a bar of 9% and 39% for predicting no change", "least_change_taken_as_resolved": "26%"}, "mean bond length": {"bar": "missed, with an error in a change of 2.7% among films, against a bar of 2% and 22% for predicting no change", "least_change_taken_as_resolved": "4%"}, "mean coordination number": {"bar": "missed, with an error in a change of 13% (15% among films), against a bar of 10% and 69% for predicting no change", "least_change_taken_as_resolved": "17%"}}}, "atoms_in_the_cell": {"Al": 30, "Ba": 14, "O": 59}, "density_g_per_cm3": 3.905, "youngs_modulus_gpa": 64.141, "mean_coordination": 5.045, "mean_bond_length_angstrom": 2.239, "formation_energy_ev_per_atom": -3.242, "static_dielectric_constant": 10.404, "refractive_index": 1.693, "tauc_gap_ev": 5.458, "bulk_modulus_gpa": 57.08, "shear_modulus_gpa": 24.431, "electronic_dielectric_constant": 2.81, "hse06_gap_between_levels_at_gamma_ev": 4.683, "failures": [], "structure_from_the_learned_potential": {"cubic_cell_side_angstrom": 11.587, "positions_angstrom": {"Al": [[3.678, 4.525, 0.919], [4.772, 9.218, 3.944], [0.406, 7.018, 7.326], [1.699, 2.295, 1.417], [0.432, 0.913, 10.555], [10.53, 4.314, 6.188], [9.332, 0.211, 9.148], [8.444, 4.386, 11.309], [5.515, 4.838, 9.912], [4.644, 0.54, 6.974], [11.093, 11.499, 1.596], [8.374, 6.21, 1.958], [9.731, 10.92, 3.794], [10.392, 3.015, 9.2], [2.598, 10.414, 6.234], [4.269, 2.873, 7.866], [10.877, 10.07, 6.694], [8.416, 10.826, 0.054], [3.159, 11.359, 9.242], [3.579, 7.713, 6.195], [8.409, 1.817, 1.855], [5.962, 7.244, 8.187], [6.816, 11.135, 2.682], [6.462, 3.995, 1.998], [9.58, 8.677, 1.31], [5.021, 9.68, 8.574], [11.137, 2.315, 3.631], [2.906, 7.289, 2.214], [0.857, 8.555, 1.628], [8.643, 3.988, 3.912]], "Ba": [[6.419, 6.13, 4.928], [4.581, 1.751, 3.7], [6.077, 7.899, 0.423], [2.159, 4.999, 4.848], [10.609, 7.579, 4.226], [1.132, 1.736, 7.073], [11.583, 5.107, 0.87], [7.938, 1.791, 6.437], [3.351, 10.576, 1.014], [7.586, 9.481, 6.35], [9.22, 6.333, 8.952], [2.473, 5.318, 9.203], [0.221, 9.11, 10.122], [5.856, 1.375, 10.952]], "O": [[0.277, 6.638, 9.036], [6.104, 8.5, 9.43], [0.898, 10.723, 6.484], [11.019, 7.691, 1.163], [0.384, 1.284, 0.698], [7.812, 3.277, 0.95], [1.401, 7.756, 3.122], [4.915, 3.433, 1.532], [11.32, 3.003, 5.249], [9.429, 2.602, 3.122], [9.235, 9.3, 11.328], [8.058, 11.355, 3.959], [5.085, 5.812, 8.547], [2.24, 3.627, 0.363], [7.901, 11.567, 10.154], [9.94, 3.852, 10.641], [2.947, 1.245, 1.946], [7.222, 4.816, 10.182], [6.226, 8.572, 4.572], [0.756, 3.128, 2.689], [4.239, 8.376, 2.477], [3.642, 1.208, 8.353], [9.336, 0.513, 1.072], [3.064, 5.568, 2.204], [6.943, 3.646, 3.663], [0.748, 10.253, 1.206], [2.085, 7.178, 6.926], [4.522, 10.684, 10.091], [8.869, 4.14, 5.626], [10.578, 4.11, 7.884], [9.014, 5.897, 0.379], [8.41, 7.887, 2.296], [7.44, 7.028, 7.29], [10.669, 11.461, 10.219], [5.394, 2.125, 6.676], [1.791, 11.455, 10.231], [9.337, 5.401, 3.176], [6.702, 5.719, 1.932], [4.447, 5.426, 11.195], [0.376, 2.274, 9.48], [7.066, 10.355, 1.114], [9.671, 10.965, 7.631], [3.195, 10.18, 7.934], [11.376, 5.865, 6.038], [4.821, 8.277, 7.317], [2.217, 7.964, 0.663], [10.933, 8.408, 7.223], [6.779, 1.232, 2.107], [3.383, 9.213, 5.19], [5.8, 10.959, 7.515], [4.05, 6.443, 5.136], [11.02, 0.554, 3.358], [4.956, 3.263, 9.408], [3.395, 0.329, 5.77], [10.092, 9.931, 5.142], [5.186, 10.835, 3.296], [10.115, 10.001, 2.358], [2.908, 3.681, 7.172], [9.199, 1.875, 8.62]]}}, "structure_relaxed_by_dft": {"cubic_cell_side_angstrom": 11.606, "positions_angstrom": {"Al": [[3.682, 4.535, 0.915], [4.774, 9.248, 3.95], [0.414, 7.028, 7.339], [1.697, 2.311, 1.424], [0.445, 0.922, 10.578], [10.549, 4.319, 6.198], [9.358, 0.21, 9.166], [8.449, 4.402, 11.313], [5.517, 4.845, 9.923], [4.661, 0.522, 6.992], [11.102, 11.523, 1.601], [8.386, 6.226, 1.95], [9.739, 10.945, 3.806], [10.422, 3.022, 9.215], [2.602, 10.422, 6.247], [4.295, 2.862, 7.889], [10.896, 10.082, 6.709], [8.429, 10.853, 0.06], [3.172, 11.361, 9.265], [3.59, 7.712, 6.199], [8.424, 1.83, 1.848], [5.964, 7.232, 8.185], [6.823, 11.165, 2.687], [6.472, 4.005, 1.991], [9.588, 8.7, 1.321], [5.031, 9.674, 8.588], [11.149, 2.322, 3.634], [2.908, 7.303, 2.217], [0.852, 8.571, 1.644], [8.656, 3.999, 3.912]], "Ba": [[6.438, 6.161, 4.917], [4.595, 1.77, 3.711], [6.076, 7.942, 0.429], [2.15, 5.013, 4.835], [10.622, 7.591, 4.249], [1.154, 1.741, 7.091], [11.589, 5.132, 0.853], [7.974, 1.786, 6.438], [3.335, 10.605, 1.027], [7.613, 9.487, 6.376], [9.241, 6.347, 8.949], [2.464, 5.286, 9.22], [0.216, 9.121, 10.156], [5.849, 1.351, 10.986]], "O": [[0.286, 6.655, 9.058], [6.109, 8.481, 9.439], [0.903, 10.734, 6.516], [11.026, 7.708, 1.189], [0.388, 1.285, 0.707], [7.828, 3.291, 0.945], [1.399, 7.755, 3.132], [4.922, 3.444, 1.529], [11.33, 2.999, 5.26], [9.442, 2.613, 3.119], [9.258, 9.33, 11.355], [8.062, 11.383, 3.97], [5.076, 5.805, 8.548], [2.234, 3.643, 0.368], [7.925, 11.601, 10.178], [9.948, 3.87, 10.645], [2.952, 1.263, 1.951], [7.227, 4.85, 10.189], [6.226, 8.601, 4.588], [0.753, 3.141, 2.696], [4.233, 8.405, 2.485], [3.669, 1.195, 8.379], [9.351, 0.528, 1.064], [3.069, 5.581, 2.2], [6.954, 3.664, 3.66], [0.734, 10.269, 1.217], [2.091, 7.191, 6.932], [4.531, 10.665, 10.113], [8.89, 4.145, 5.627], [10.604, 4.115, 7.894], [9.027, 5.915, 0.368], [8.412, 7.903, 2.293], [7.447, 7.03, 7.282], [10.706, 11.485, 10.229], [5.421, 2.108, 6.7], [1.811, 11.482, 10.265], [9.345, 5.419, 3.175], [6.714, 5.73, 1.917], [4.441, 5.431, 11.202], [0.391, 2.288, 9.505], [7.075, 10.384, 1.117], [9.687, 10.963, 7.654], [3.213, 10.191, 7.944], [11.402, 5.87, 6.054], [4.834, 8.279, 7.317], [2.212, 7.986, 0.673], [10.944, 8.409, 7.221], [6.793, 1.242, 2.105], [3.389, 9.22, 5.2], [5.815, 10.955, 7.534], [4.06, 6.431, 5.147], [11.03, 0.56, 3.364], [4.97, 3.257, 9.438], [3.403, 0.323, 5.791], [10.109, 9.957, 5.155], [5.19, 10.862, 3.296], [10.109, 10.033, 2.363], [2.925, 3.663, 7.183], [9.241, 1.872, 8.624]]}}, "run_times": ["melt and quench on the learned potential PET-MAD-S 1.6 (with VASP's single points, to correct its pressure), 6 runs (101 to 103 atoms): 4,924 to 9,856 s each on 4 vCPUs (AMD EPYC).", "r²SCAN+rVV10 relaxation in VASP, 6 runs (101 to 103 atoms): 265 to 684 s each on 16 vCPUs (AMD EPYC, Intel Xeon).", "r²SCAN response to a field in VASP, 4 runs (101 to 103 atoms): 954 to 1,617 s each on 16 vCPUs (AMD EPYC, Intel Xeon).", "r²SCAN+rVV10 force constants in VASP, 4 runs (101 to 103 atoms): 597 to 653 s each on 16 vCPUs (AMD EPYC, Intel Xeon).", "r²SCAN+rVV10 elastic constants in VASP, 6 runs (101 to 103 atoms): 784 to 1,242 s each on 16 vCPUs (AMD EPYC, Intel Xeon).", "HSE06 levels in VASP, 4 runs (101 to 103 atoms): 160 to 238 s each on 16 vCPUs (AMD EPYC, Intel Xeon).", "r²SCAN optical spectrum in VASP, 4 runs (101 to 103 atoms): 512 to 1,064 s each on 16 vCPUs (AMD EPYC)."]}